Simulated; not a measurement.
{"formula": "MgCd3Te4", "space_group": "P-43m", "property": "point defect", "of": {"defect": "Co on Mg's site"}, "method": {"name": "HSE06 supercell at one k-point, with the atoms held where r²SCAN+rVV10 left them after a search in PBEsol, and corrected for its size", "program": "VASP 6.6.1, with our DFT code for the band gap and the permittivities, and pydefect 0.10.1 for the correction", "known_error": "Twelve levels of V to Ni in five semiconductors, none an oxide or halide, lay 0.2 eV too near the valence band on average and up to 0.75."}, "notes": ["Charges from +3 to −3 were calculated, in a supercell of 48 atoms whose images lie 11.3 Å apart. There, at one mean-value k-point, away from Γ, VASP relaxed 32 defect structures with PBEsol, and then, with r²SCAN+rVV10, the best at each charge that the defect held. A relaxation stops, often at its first step in the second functional, once it is predicted to gain under 4 meV more in the first or 8 meV in the second, and that gain is counted. One that runs out of steps may have up to 50 meV left. The size correction (after Kumagai and Oba) uses a static permittivity of 9.5.", "Where Co has a partly filled d or f shell, its levels are less sure, since its structures and spins are r²SCAN's, and a hybrid too can misplace such a shell.", "Only the nearest neighbours are listed, so longer bonds may be left out.", "The remaining notes are on the crystal's structure and ground state.", "The gap in r²SCAN+rVV10 is typically 20 to 30% too narrow, by our tests.", "With spin–orbit coupling a gap in r²SCAN+rVV10 is usually too narrow, so it needn't be nearer the real one than the gap without."], "structure": {"cell": {"a": 6.496}, "sites": [["Mg", "1a", 0, 0, 0], ["Cd", "3c", 0, 0.5, 0.5], ["Te", "4e", 0.2472, 0.2472, 0.2472]], "relaxed_in": "r²SCAN+rVV10", "starting_structure": "an ordered model of a disordered alloy, made by putting other elements into a structure from the Materials Project or the Crystallography Open Database and relaxing it with the learned potential PET-OMat"}, "values": {"host_band_gap_eV": 2.0, "stable_charges": [0, -1], "transition_levels": [{"charges": "0/-1", "above_valence_band_eV": 1.86, "below_conduction_band_eV": 0.13}]}, "ground_state": {"method": "r²SCAN+rVV10", "program": "our DFT code", "energy_above_hull_meV_per_atom": 2, "magnetic_order": "none"}, "repeats": [{"of": "the study of a defect in HSE06", "report": ["Our DFT code repeated one HSE06 run for each charge that counts, on the structure that was picked from VASP's runs, with its own PAW files. Counting from the valence-band top, it has (0/−1) at 1.88 eV (1.86 eV). VASP's values are in brackets. The gap, the step from the supercell's k-point to the true valence-band top and the permittivity weren't repeated. Our DFT code's orbitals weren't examined, so VASP's runs decide which states count.", "VASP finds no donor level, and the states that our DFT code repeated give none."], "run_times": {"this_calculation": ["Our DFT code, HSE06 single point, 4 runs (48 atoms, 1 k-point): from 98 s to 6.1 min (spin-polarised) on 16 vCPUs, summing to 19 min.", "pydefect, finite-size charge corrections, 2 runs: 3 s each on 4 vCPUs (AMD EPYC).", "Our DFT code, r²SCAN+rVV10 single point with band energies (8 atoms, 5×5×5 k-mesh, bands at 26 k-points): 10 s on 4 vCPUs (AMD EPYC).", "Together these used 5.2 vCPU-hours."]}}], "notes_on_the_results": {"notes": ["VASP then ran HSE06 on three of the defect's structures and on the perfect cell, with the atoms held. Those are the states that were stable in r²SCAN or might become so, and the hybrid hasn't tested any other charge. The valence-band top is the perfect cell's highest level, moved by r²SCAN's step from its k-point to the true top, and the gap of 2.0 eV is HSE06's by our DFT code. These values leave out spin–orbit coupling, which narrows the ground state's gap by 0.26 eV.", "As the Fermi level rises through the gap, the defect's charge goes from 0 to −1. (0/−1) lies 1.86 eV above the valence-band top and 0.13 eV below the conduction-band bottom. No positive state was found to be stable in the gap.", "Counting from the valence-band top, the study from r²SCAN+rVV10's energies, in the same gap, has (0/−1) at 1.66 eV.", "At a charge of 0, with three unpaired electrons and 94% of the atoms' spin on one Co, it has 4 Te at 2.60 Å, where Mg had 4 Te at 2.78 Å. At a charge of −1, with two unpaired electrons and 98% of the atoms' spin on one Co, it has 4 Te at 2.57 to 2.60 Å, where Mg had 4 Te at 2.78 Å."]}, "run_times": {"this_property": ["Our DFT code, r²SCAN single point, 2 runs (8 atoms): 6 s (32 k-points) and 10 s (128 k-points) on 4 vCPUs (AMD EPYC).", "Our DFT code, r²SCAN single point with band energies, 3 runs (8 atoms): from 8 s (32 k-points, bands at 8 k-points) to 9 s (32 k-points, bands at 19 k-points) on 4 vCPUs (AMD EPYC), summing to 25 s.", "Our DFT code, HSE06 single point with band energies (8 atoms, 32 k-points, bands at 1 k-point): 18 s on 16 vCPUs (AMD EPYC).", "Our DFT code, r²SCAN DFPT Γ-point phonons, permittivity and Born charges with their ground state (8 atoms, 54 k-points, 54-point k-mesh for the density and further k-points of its own for the field's response): 40 s on 16 vCPUs (AMD EPYC).", "pydefect, finite-size charge corrections, 40 runs: 1 to 3 s each on 4 vCPUs, summing to 80 s.", "Its runs, timed or not, include those on the perfect crystal, and the semilocal search for the defect's structures."]}}